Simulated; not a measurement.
{"formula": "Sr3AsCl3", "space_group": "Pm-3m", "property": "electric field gradients and quadrupole couplings", "method": {"name": "r²SCAN+rVV10", "program": "dft", "known_error": "In our tests on 74 crystals, 83 quadrupole couplings of various elements lay typically 10% from the measured ones, and within 25% four times in five, though small ones can be far off."}, "notes": ["The gradients are for atoms at rest. Vzz is the tensor's principal value of largest size. A coupling is the size of eQVzz/h, for the isotope's tabulated quadrupole moment Q (Stone, IAEA, INDC(NDS)-0833, 2021).", "The remaining notes are on the crystal's structure and ground state.", "The gap in r²SCAN+rVV10 is typically 20 to 30% too narrow, by our tests."], "values": {"sites": {"Sr": {"Vzz_1e21_V_per_m2": -10.9, "asymmetry": 0.0, "isotope": "87Sr", "quadrupole_coupling_size_MHz": 80.6, "highest_NQR_line_MHz": 13.4}, "As": {"Vzz_1e21_V_per_m2": 0.0}, "Cl": {"Vzz_1e21_V_per_m2": -3.99, "asymmetry": 0.0, "Vzz_axis": "along ⟨100⟩", "isotope": "35Cl", "quadrupole_coupling_size_MHz": 7.88, "highest_NQR_line_MHz": 3.94}}}, "structure": {"cell": {"a": 6.053}, "sites": [["Sr", "3c", 0, 0.5, 0.5], ["As", "1b", 0.5, 0.5, 0.5], ["Cl", "3d", 0.5, 0, 0]], "relaxed_in": "r²SCAN+rVV10", "starting_structure": "a calculated one, made by putting other elements into a structure from the Materials Project or the Crystallography Open Database and relaxing it with the learned potential PET-OMat"}, "ground_state": {"method": "r²SCAN+rVV10", "program": "dft", "energy_above_hull_meV_per_atom": 17, "magnetic_order": "none"}, "notes_on_the_results": {"notes": ["Among the atoms of Cl, Vzz lies along 3 different directions.", "By Löwdin's projections, Cl's p orbital along the axis of Vzz holds 1.87 electrons, and the two across it 1.81 each on average. These counts move charge from anions to cations, so they compare only between sites with like neighbours, and to about 0.03 electron. In our tests an imbalance of under 0.2 electron followed the gradient poorly."]}, "run_times": {"this_property": ["r²SCAN+rVV10 single point with electric field gradients (7 atoms, 256 k-points): 9 s on 4 vCPUs (Intel Xeon).", "r²SCAN+rVV10 single point (7 atoms, 256 k-points): 12 s on 4 vCPUs (Intel Xeon).", "Together these used 84 vCPU-seconds."]}}